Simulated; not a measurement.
{"formula": "BaRuGe2", "space_group": "P2_1/m", "property": "Mössbauer parameters", "of": {"nucleus": "99Ru"}, "method": {"name": "r²SCAN", "program": "dft", "known_error": "In our tests its isomer shifts missed 11 measured ones by 0.06 mm/s on average, of a range of 1.9."}, "notes": ["The parameters are for atoms at rest. Velocities are for the γ ray of 89.4 keV. The coupling is eQVzz, for the excited level's tabulated quadrupole moment Q of +231 mb (Stone, IAEA, INDC(NDS)-0833, 2021).", "The isomer shift is against Ru metal, from the density at the nucleus by a straight line that is fitted to the measured shifts of 11 sites. Four of those are complex ions, which we calculated in salts of our own choice. We haven't compared this nucleus's calculated couplings with measured ones."], "values": {"sites": {"Ru": {"isomer_shift_mm_per_s": -0.44, "quadrupole_coupling_mm_per_s": -0.13, "Vzz_1e21_V_per_m2": -1.68, "asymmetry": 0.55, "Vzz_axis": "at 46° to its shortest bond (to Ge)"}}}, "structure": {"cell": {"a": 4.819, "b": 4.451, "c": 8.677, "beta": 104.3}, "sites": [["Ba", "2e", 0.0957, 0.25, 0.1971], ["Ru", "2e", 0.3722, 0.25, 0.6057], ["Ge", "2e", 0.4514, 0.25, 0.8977], ["Ge", "2e", 0.8094, 0.25, 0.502]], "relaxed_in": "r²SCAN", "starting_structure": "a calculated one from the Alexandria database"}, "ground_state": {"method": "r²SCAN", "program": "dft", "energy_above_hull_meV_per_atom": 115, "magnetic_order": "none"}, "notes_on_the_results": {"notes": ["By Löwdin's projections, Ru's d orbitals hold 7.48 electrons, and dxy + dx²−y² − (dxz + dyz)/2 − dz² is −0.05, with z along the axis of Vzz. These counts move charge from anions to cations, so they compare only between sites with like neighbours, and to about 0.03 electron. A positive imbalance makes Vzz more positive, but uneven p orbitals, which aren't counted, often outweigh it."]}, "run_times": {"this_property": ["r²SCAN single point with electric field gradients, 2 runs (8 atoms): 11 s (1,040 k-points) and 23 s (2,244 k-points) on 16 vCPUs (AMD EPYC).", "r²SCAN single point (8 atoms, 480 k-points): 23 s on 16 vCPUs (Intel Xeon).", "Together these used 15 vCPU-minutes."]}}